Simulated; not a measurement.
{"formula": "NaHgOsO4", "space_group": "Cmcm", "property": "magnetic ground state among collinear orders", "method": {"name": "r²SCAN+rVV10", "program": "dft", "known_error": "On insulators without a U in our tests, it told rightly whether a magnet has a net moment or is an antiferromagnet in 124 of 135, missed measured ordered moments by 0.4 μB on average, and gave an order to 9 of 22 that really have none. Its competing phases and elements may have used any of our builds. Put on one zero, their energies agreed within 0.13 meV per atom in nine of ten, but about one magnetic run in fifty ended in another state."}, "notes": ["The moments are spins alone, and a site's is that within a sphere whose radius is about 0.4 of its atom's shortest bond. That holds only a third to three quarters of a 4d or 5d ion's spin.", "A label such as O2 counts that element's sites, in the structure's order.", "The values with spin–orbit coupling rest on a further run, with no atom moved and the spins started along c. All the others leave it out.", "Without a U, the gap in r²SCAN+rVV10 of a compound with moments on an open d shell can be several times too narrow.", "The magnetic orders were compared without spin–orbit coupling, which is strong on Os, and can change which is lowest."], "caution": "Some of these results are doubtful; see the notes after them.", "structure": {"cell": {"a": 7.046, "b": 10.81, "c": 6.985}, "sites": [["Na", "4c", 0, 0.0671, 0.25], ["Hg", "4c", 0, 0.4108, 0.25], ["Os", "4c", 0, 0.7607, 0.25], ["O", "8f", 0, 0.1311, 0.5619], ["O", "8g", 0.2095, 0.6786, 0.25]], "relaxed_in": "r²SCAN+rVV10", "starting_structure": "a calculated one from the Alexandria database"}, "values": {"magnetic_order": "antiferromagnetic", "kind_of_order_is_decided_in_this_method": true, "net_moment_μB_per_formula_unit": 0.0, "site_moments_μB": {"Os": [0.3, -0.3], "O2": [0.03, -0.03], "O1": [0.14, -0.14]}, "with_spin_orbit": {"sizes_of_spin_moments_μB": {"Os": 0.29}}, "without_it_on_the_same_k_points": {"sizes_of_spin_moments_μB": {"Os": 0.3}}, "list_of_orders": [{"order": "the ground state's order (spins opposed in all of the Os–Os pairs at 4.96 Å, none at 6.23 Å and all at 6.46 Å)", "energy_meV_per_magnetic_atom": -1.5}, {"order": "spins opposed in all of the Os–Os pairs at 4.96 Å, all at 6.23 Å and none at 6.46 Å", "energy_meV_per_magnetic_atom": -1.2}, {"order": "spins opposed in half of the Os–Os pairs at 4.96 Å, all at 6.23 Å and half at 6.46 Å", "energy_meV_per_magnetic_atom": -1.0}, {"order": "spins opposed in half of the Os–Os pairs at 4.96 Å, half at 6.23 Å and all at 6.46 Å", "energy_meV_per_magnetic_atom": -0.9}, {"order": "parallel spins", "energy_meV_per_magnetic_atom": 0}]}, "ground_state": {"method": "r²SCAN+rVV10", "program": "dft", "energy_above_hull_meV_per_atom": 152}, "notes_on_the_results": {"notes": ["By their coarse meshes of k-points, the list's energies can be several meV off.", "The crystal's relaxation began in space group P2_1/m with 14 atoms in the primitive cell, and ended within 0.03 Å of the higher symmetry of space group Cmcm.", "The crystal's strongest bonds, judged by their lengths, formed layers before its relaxation, and now form a three-dimensional network.", "Started from a learned potential's guess instead, DFT relaxes the crystal into another form, with space group P2_1/m and 18.56 Å³ per atom, which is 6 meV per atom lower, and which the energy above the hull doesn't count. That form is antiferromagnetic, with moments of up to 0.30 μB within atomic spheres.", "Spins are opposed in all of the Os–Os pairs at 4.97 Å and in none at 6.24 Å. The spins form alternating (100) layers, 3.5 Å apart.", "This is the lowest state found from 15 collinear starts. The list's distances and energies, per Os, are from rougher runs with fewer k-points, on the structure relaxed from parallel spins. With the two compared states relaxed and with the full k-points, this state lies 1.6 meV per Os below parallel spins. The list leaves out further states, from −0.9 up.", "The ground state's band edges weren't searched for again with spin–orbit coupling, so its gap with that may be too wide."]}}